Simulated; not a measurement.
{"series": "Added Cl atoms in amorphous In–Ga–Zn oxides with In:Ga = 5:1", "what_changes": "Zn's share of the cations, and the rate of cooling where the members' names differ in it", "about": "These values are gathered from the members' own records, and the series may have further members that aren't given here. A pair of members is compared in the methods that have both. The methods disagree on it if two put it in opposite orders, each by more than any stated margin, and it's otherwise too close to tell if one is within that margin. Signs are counted likewise. A percentage is null where the mean size is within the margin. Agreement between methods doesn't show that they're right.", "quantities": [{"quantity": "the mean over sites of the barrier of the lowest hop found at charge −1 (Cl moves to another place), in eV", "methods_and_checks": ["Plane-wave PAW DFT in our DFT code, in periodic amorphous cells of about 72 metal atoms that a learned potential quenched and r²SCAN relaxed. r²SCAN found the structures, and the hybrids are single points there. DD-PBE0 has 1/ε∞ of exact exchange, and HISS is a double range-separated hybrid. Each site is an O that was chosen at random, apart from its cell's others. \"HSE06, relaxed\" is no single point, but has each structure converged again in HSE06. At each charge DFT relaxed starting structures about the site. Where a first round of those gave a form of the wanted sort, with an even number of electrons, a learned potential proposed more. The lowest form of that sort was taken, which needn't be the lowest in the cell. Where hops were searched, it then settled, step by step, into any lower minimum that it reaches with its charge kept, either over less than 0.2 eV or, if that minimum is no hop away, by a way no higher than its lowest hop. The film wasn't annealed about it. Only the ion Cl⁻ was searched, between the film's atoms or in the place of an O that it pushes out. The first starts lay within about 3.5 Å of the chosen O, and were followed wherever they relaxed to. A hop moves the defect by over 1.5 Å, or changes which anions are bonded to each other. It keeps its charge all the way, and in r²SCAN has a barrier back of at least 0.15 eV. Ways on which the charge leaves for a band weren't aimed at, and don't count. A move of under 2.5 Å counts only if the ion both loses a metal and gains one. Changing places with an O was hardly searched. A hop may only cross the void that it's in, and leaving that can take several times as much, so the lowest doesn't show how mobile it is. A hop's barrier is r²SCAN's highest saddle over the start, with no zero-point energy or correction for images. Where it has several, those within 0.1 eV of that one were tested too, and some lower ones, as where its prefactor is large. Its rate adds the waiting time over any of them that lengthens the wait by a quarter or more in some method. An untested one may still be the slowest. A rate is along that one way, and counts no time in any minimum but the start. A hop's end may fall further. A single hop may be undone, so these aren't the activation energies of diffusion. A hop is a site's lowest of its sort in r²SCAN, even where the defect would sooner ionise. A site has no value where none of that sort was converged, and may have none where its search suggests a lower one, so those that have one needn't be typical. Nor has it one in a method in which the hop is shallow, with a filled level at its start or a counted saddle over the conduction edge or within 0.3 eV of it. Of a site's hops that end with the same sort of bonds among anions, only the lowest counts, and none does where a lower way was left unjoined. Two sites that lead to one form and hop count once. The methods share their sites, so they can agree on a difference that is only the sites' scatter. At 14 sites of seven such defects in two compositions, r²SCAN's search was repeated with about twice the starts and paths. Two, of F and Cl in an O's place, found lower starts and hadn't ended. Of the others' 14 lowest barriers, eight stayed within 0.05 eV, and six fell, by 3 to 23%, so a lower hop is often missed. Converged again in cells four times as large, in r²SCAN at the lower cutoff, 13 barriers moved by 0.06 eV (root mean square; 4% of their mean), and one of them by about 20%. Another, which moves 26 atoms, didn't converge there. At the same structures, 94 r²SCAN barriers, none of them O₂'s, differed in VASP by 0.05 eV (root mean square; 4% of their mean), and the oxide ion's by 9%. Against the RPA at the same structures, 131 barriers of F, Cl, N₂ and the oxide ion differed by 8% in r²SCAN, 4% in HSE06, 5% in DD-PBE0 and 14% in HISS (root mean squares, over their mean of 1.3 eV). These defects' prefactors weren't tested, and nor was the harmonic approximation. We know of no measured barrier or rate that is surely this defect's, so these values are unchecked."], "members": [{"member": "In:Ga:Zn = 5:1:3, cooled at 10 K/ps", "note": "Over 5 of 6 sites, with a standard error of about 0.37.", "r²SCAN": 1.5, "HSE06": 1.62, "DD-PBE0": 1.63, "HISS": 1.77, "HSE06, relaxed": 1.63}, {"member": "In:Ga:Zn = 5:1:6, cooled at 10 K/ps", "note": "Over 6 of 7 sites, with a standard error of about 0.22.", "r²SCAN": 1.55, "HSE06": 1.57, "DD-PBE0": 1.58, "HISS": 1.59, "HSE06, relaxed": 1.57}], "agreement": {"margin": 0.52, "all methods": {"on_each_member's_sign": {"agree": 2, "disagree": 0}, "on_each_pair's_order": {"agree": 0, "disagree": 0, "too_close_to_tell": 1}}, "HSE06 against r²SCAN": {"on_each_member's_sign": {"agree": 2, "disagree": 0}, "on_each_pair's_order": {"agree": 0, "disagree": 0, "too_close_to_tell": 1}, "mean_difference": 0.07, "mean_absolute_difference_as_percent_of_the_mean_size": 4.6, "mean_absolute_difference_in_changes_between_members_as_percent_of_their_mean_size": null}, "DD-PBE0 against r²SCAN": {"on_each_member's_sign": {"agree": 2, "disagree": 0}, "on_each_pair's_order": {"agree": 0, "disagree": 0, "too_close_to_tell": 1}, "mean_difference": 0.08, "mean_absolute_difference_as_percent_of_the_mean_size": 5.2, "mean_absolute_difference_in_changes_between_members_as_percent_of_their_mean_size": null}, "HISS against r²SCAN": {"on_each_member's_sign": {"agree": 2, "disagree": 0}, "on_each_pair's_order": {"agree": 0, "disagree": 0, "too_close_to_tell": 1}, "mean_difference": 0.155, "mean_absolute_difference_as_percent_of_the_mean_size": 10.2, "mean_absolute_difference_in_changes_between_members_as_percent_of_their_mean_size": null}, "HSE06, relaxed against r²SCAN": {"on_each_member's_sign": {"agree": 2, "disagree": 0}, "on_each_pair's_order": {"agree": 0, "disagree": 0, "too_close_to_tell": 1}, "mean_difference": 0.075, "mean_absolute_difference_as_percent_of_the_mean_size": 4.9, "mean_absolute_difference_in_changes_between_members_as_percent_of_their_mean_size": null}}}, {"quantity": "the mean over sites of log10 of the rate per second of the lowest hop found at charge −1 (Cl moves to another place), at 400 °C", "methods_and_checks": ["Plane-wave PAW DFT in our DFT code, in periodic amorphous cells of about 72 metal atoms that a learned potential quenched and r²SCAN relaxed. r²SCAN found the structures, and the hybrids are single points there. DD-PBE0 has 1/ε∞ of exact exchange, and HISS is a double range-separated hybrid. Each site is an O that was chosen at random, apart from its cell's others. \"HSE06, relaxed\" is no single point, but has each structure converged again in HSE06. At each charge DFT relaxed starting structures about the site. Where a first round of those gave a form of the wanted sort, with an even number of electrons, a learned potential proposed more. The lowest form of that sort was taken, which needn't be the lowest in the cell. Where hops were searched, it then settled, step by step, into any lower minimum that it reaches with its charge kept, either over less than 0.2 eV or, if that minimum is no hop away, by a way no higher than its lowest hop. The film wasn't annealed about it. Only the ion Cl⁻ was searched, between the film's atoms or in the place of an O that it pushes out. The first starts lay within about 3.5 Å of the chosen O, and were followed wherever they relaxed to. A hop moves the defect by over 1.5 Å, or changes which anions are bonded to each other. It keeps its charge all the way, and in r²SCAN has a barrier back of at least 0.15 eV. Ways on which the charge leaves for a band weren't aimed at, and don't count. A move of under 2.5 Å counts only if the ion both loses a metal and gains one. Changing places with an O was hardly searched. A hop may only cross the void that it's in, and leaving that can take several times as much, so the lowest doesn't show how mobile it is. A hop's barrier is r²SCAN's highest saddle over the start, with no zero-point energy or correction for images. Where it has several, those within 0.1 eV of that one were tested too, and some lower ones, as where its prefactor is large. Its rate adds the waiting time over any of them that lengthens the wait by a quarter or more in some method. An untested one may still be the slowest. A rate is along that one way, and counts no time in any minimum but the start. A hop's end may fall further. A single hop may be undone, so these aren't the activation energies of diffusion. A hop is a site's lowest of its sort in r²SCAN, even where the defect would sooner ionise. A site has no value where none of that sort was converged, and may have none where its search suggests a lower one, so those that have one needn't be typical. Nor has it one in a method in which the hop is shallow, with a filled level at its start or a counted saddle over the conduction edge or within 0.3 eV of it. Of a site's hops that end with the same sort of bonds among anions, only the lowest counts, and none does where a lower way was left unjoined. Rates are from harmonic transition-state theory with quantum modes and no thermal expansion, times Skodje and Truhlar's tunnelling factor for a parabolic barrier. A prefactor is one saddle's rate divided by exp(−barrier/kT), so it includes the zero-point energy, which the barrier leaves out. Every method's rate has r²SCAN's prefactor, in which any other mode within 15 cm⁻¹ of zero counts as 15. Two sites that lead to one form and hop count once. The methods share their sites, so they can agree on a difference that is only the sites' scatter. At 14 sites of seven such defects in two compositions, r²SCAN's search was repeated with about twice the starts and paths. Two, of F and Cl in an O's place, found lower starts and hadn't ended. Of the others' 14 lowest barriers, eight stayed within 0.05 eV, and six fell, by 3 to 23%, so a lower hop is often missed. Converged again in cells four times as large, in r²SCAN at the lower cutoff, 13 barriers moved by 0.06 eV (root mean square; 4% of their mean), and one of them by about 20%. Another, which moves 26 atoms, didn't converge there. At the same structures, 94 r²SCAN barriers, none of them O₂'s, differed in VASP by 0.05 eV (root mean square; 4% of their mean), and the oxide ion's by 9%. Against the RPA at the same structures, 131 barriers of F, Cl, N₂ and the oxide ion differed by 8% in r²SCAN, 4% in HSE06, 5% in DD-PBE0 and 14% in HISS (root mean squares, over their mean of 1.3 eV). These defects' prefactors weren't tested, and nor was the harmonic approximation. We know of no measured barrier or rate that is surely this defect's, so these values are unchecked."], "members": [{"member": "In:Ga:Zn = 5:1:3, cooled at 10 K/ps", "note": "Over 5 of 6 sites, with a standard error of about 2.76.", "r²SCAN": 2.4, "HSE06": 1.6, "DD-PBE0": 1.5, "HISS": 0.4, "HSE06, relaxed": 1.5}, {"member": "In:Ga:Zn = 5:1:6, cooled at 10 K/ps", "note": "Over 6 of 7 sites, with a standard error of about 1.58.", "r²SCAN": 1.4, "HSE06": 1.2, "DD-PBE0": 1.2, "HISS": 1.1, "HSE06, relaxed": 1.3}], "agreement": {"margin": 3.91, "all methods": {"on_each_member's_sign": {"agree": 0, "disagree": 0, "too_close_to_tell": 2}, "on_each_pair's_order": {"agree": 0, "disagree": 0, "too_close_to_tell": 1}}, "HSE06 against r²SCAN": {"on_each_member's_sign": {"agree": 0, "disagree": 0, "too_close_to_tell": 2}, "on_each_pair's_order": {"agree": 0, "disagree": 0, "too_close_to_tell": 1}, "mean_difference": -0.5, "mean_absolute_difference_as_percent_of_the_mean_size": null, "mean_absolute_difference_in_changes_between_members_as_percent_of_their_mean_size": null}, "DD-PBE0 against r²SCAN": {"on_each_member's_sign": {"agree": 0, "disagree": 0, "too_close_to_tell": 2}, "on_each_pair's_order": {"agree": 0, "disagree": 0, "too_close_to_tell": 1}, "mean_difference": -0.55, "mean_absolute_difference_as_percent_of_the_mean_size": null, "mean_absolute_difference_in_changes_between_members_as_percent_of_their_mean_size": null}, "HISS against r²SCAN": {"on_each_member's_sign": {"agree": 0, "disagree": 0, "too_close_to_tell": 2}, "on_each_pair's_order": {"agree": 0, "disagree": 0, "too_close_to_tell": 1}, "mean_difference": -1.15, "mean_absolute_difference_as_percent_of_the_mean_size": null, "mean_absolute_difference_in_changes_between_members_as_percent_of_their_mean_size": null}, "HSE06, relaxed against r²SCAN": {"on_each_member's_sign": {"agree": 0, "disagree": 0, "too_close_to_tell": 2}, "on_each_pair's_order": {"agree": 0, "disagree": 0, "too_close_to_tell": 1}, "mean_difference": -0.5, "mean_absolute_difference_as_percent_of_the_mean_size": null, "mean_absolute_difference_in_changes_between_members_as_percent_of_their_mean_size": null}}}, {"quantity": "the mean over sites of the formation energy at charge −1, in eV", "methods_and_checks": ["Plane-wave PAW DFT in our DFT code, in periodic amorphous cells of about 72 metal atoms that a learned potential quenched and r²SCAN relaxed. r²SCAN found the structures, and the hybrids are single points there. DD-PBE0 has 1/ε∞ of exact exchange, and HISS is a double range-separated hybrid. Each site is an O that was chosen at random, apart from its cell's others. \"HSE06, relaxed\" is no single point, but has each structure converged again in HSE06. At each charge DFT relaxed starting structures about the site. Where a first round of those gave a form of the wanted sort, with an even number of electrons, a learned potential proposed more. The lowest form of that sort was taken, which needn't be the lowest in the cell. Where hops were searched, it then settled, step by step, into any lower minimum that it reaches with its charge kept, either over less than 0.2 eV or, if that minimum is no hop away, by a way no higher than its lowest hop. The film wasn't annealed about it. Only the ion Cl⁻ was searched, between the film's atoms or in the place of an O that it pushes out. The first starts lay within about 3.5 Å of the chosen O, and were followed wherever they relaxed to. A formation energy has the Fermi level at the same method's conduction edge, counts Cl from ½Cl₂ at rest, and has Kumagai and Oba's correction for a charge's images. A site that has no such form, as one that traps nothing, has no value. Two sites that lead to one form count once. The methods share their sites, so they can agree on a difference that is only the sites' scatter. At 30 sites of ten such defects in three compositions, r²SCAN's search was repeated with up to twice the starts and other random shakes. Of their 55 forms, 51 kept their energy within 0.05 eV. The other four differed by 0.3 to 0.5 eV (20 to 35% of r²SCAN's mean gap), two each way, so a search can miss a lower form. In cells four times as large, relaxed again in r²SCAN at the lower cutoff and with no new search, 55 formation energies moved by 0.13 eV, and 39 levels by 0.12 (root mean squares; both about 9% of that gap). Those of charged added O, of two holes and of two trapped electrons moved by up to 0.5. At the same structures, 16 r²SCAN levels differed in VASP by 0.04 eV, and 47 formation energies by 0.08 (root mean squares; 3 and 6% of that gap). No energy or level of this defect in an amorphous film was compared with a measurement, so those and their trends with composition are unchecked. In crystals, the enthalpies of making ZnCl₂, GaCl₃ and InCl₃ from their metals' oxides and Cl₂, with O₂ given off, were compared with measured ones, at 298 K and with r²SCAN's harmonic modes. HSE06's were 0.06 eV off for each Cl (a root mean square; 25% of these small enthalpies), within our bar of 0.2 eV, r²SCAN's 28%, DD-PBE0's 24% and HISS's 9%. HSE06's changes between metals were off by 12% of the measured changes, within our bar of 50%. None has dispersion, which would lower these open crystals, so errors may cancel there. HSE06's gap of amorphous InGaZnO₄ is 21% under measured ones, and DD-PBE0's and HISS's are 8 to 9% over."], "members": [{"member": "In:Ga:Zn = 5:1:3, cooled at 10 K/ps", "note": "Over 5 of 6 sites, with a standard error of about 0.27. Hops were searched at 6 sites, which lets a form settle lower.", "r²SCAN": -0.57, "HSE06": -0.46, "DD-PBE0": -0.82, "HISS": -1.1, "HSE06, relaxed": -0.5}, {"member": "In:Ga:Zn = 5:1:6, cooled at 10 K/ps", "note": "Over 7 of 7 sites, with a standard error of about 0.11. Hops were searched at 7 sites, which lets a form settle lower.", "r²SCAN": -0.68, "HSE06": -0.54, "DD-PBE0": -0.89, "HISS": -1.11, "HSE06, relaxed": -0.57}], "agreement": {"margin": 0.38, "all methods": {"on_each_member's_sign": {"agree": 2, "disagree": 0}, "on_each_pair's_order": {"agree": 0, "disagree": 0, "too_close_to_tell": 1}}, "HSE06 against r²SCAN": {"on_each_member's_sign": {"agree": 2, "disagree": 0}, "on_each_pair's_order": {"agree": 0, "disagree": 0, "too_close_to_tell": 1}, "mean_difference": 0.125, "mean_absolute_difference_as_percent_of_the_mean_size": 20.0, "mean_absolute_difference_in_changes_between_members_as_percent_of_their_mean_size": null}, "DD-PBE0 against r²SCAN": {"on_each_member's_sign": {"agree": 2, "disagree": 0}, "on_each_pair's_order": {"agree": 0, "disagree": 0, "too_close_to_tell": 1}, "mean_difference": -0.23, "mean_absolute_difference_as_percent_of_the_mean_size": 36.8, "mean_absolute_difference_in_changes_between_members_as_percent_of_their_mean_size": null}, "HISS against r²SCAN": {"on_each_member's_sign": {"agree": 2, "disagree": 0}, "on_each_pair's_order": {"agree": 0, "disagree": 0, "too_close_to_tell": 1}, "mean_difference": -0.48, "mean_absolute_difference_as_percent_of_the_mean_size": 76.8, "mean_absolute_difference_in_changes_between_members_as_percent_of_their_mean_size": null}, "HSE06, relaxed against r²SCAN": {"on_each_member's_sign": {"agree": 2, "disagree": 0}, "on_each_pair's_order": {"agree": 0, "disagree": 0, "too_close_to_tell": 1}, "mean_difference": 0.09, "mean_absolute_difference_as_percent_of_the_mean_size": 14.4, "mean_absolute_difference_in_changes_between_members_as_percent_of_their_mean_size": null}}}]}